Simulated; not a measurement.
{"formula": "Bi3PdO7", "space_group": "C222_1", "property": "magnetic ground state among collinear orders", "method": {"name": "r²SCAN", "program": "dft", "known_error": "On oxides and halides that come out as metals without a U in our tests, it told rightly whether a magnet has a net moment or is an antiferromagnet in 25 of 44, and gave moments to 32 of 38 that have no magnetic order. Its competing phases and elements may have used one too. Put on one zero, their energies agreed within 0.13 meV per atom in nine of ten, but about one magnetic run in fifty ended in another state."}, "notes": ["The values leave out spin–orbit coupling."], "values": {"magnetic_order": "none", "kind_of_order_is_decided_in_this_method": true, "net_moment_μB_per_formula_unit": 0.0}, "structure": {"cell": {"a": 7.778, "b": 10.531, "c": 7.53}, "sites": [["Bi", "4a", 0.0348, 0, 0], ["Bi", "8c", 0.2335, 0.2683, 0.7585], ["Pd", "4a", 0.4986, 0, 0], ["O", "4b", 0, 0.1368, 0.25], ["O", "4b", 0, 0.5684, 0.25], ["O", "4b", 0, 0.8546, 0.25], ["O", "8c", 0.1822, 0.369, 0.0334], ["O", "8c", 0.2013, 0.3777, 0.4699]], "relaxed_in": "r²SCAN", "starting_structure": "a calculated one from the Alexandria database"}, "ground_state": {"method": "r²SCAN", "program": "dft", "energy_above_hull_meV_per_atom": 62}, "notes_on_the_results": {"notes": ["No lower state came from starting with parallel or opposed spins. The relaxation ended with a net 0.44 μB in its cell of 22 atoms, which counts as only a trace, so the final run had no spin."]}}